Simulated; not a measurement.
{"formula": "MnSb2O6", "space_group": "P321", "property": "band gap", "method": {"name": "HSE06, without phonons or spin–orbit coupling, but for the values that name the coupling", "program": "dft", "known_error": "In our tests on eight chalcogenides of divalent manganese, HSE06 missed the measured gap by 0.3 eV on average, and was about 1 eV too narrow in the one oxide."}, "notes": ["That is with the moments along c, and is only an estimate, since a magnet's band edges may be other states in the two methods.", "The remaining notes are on the crystal's structure and ground state.", "r²SCAN+U can choose the wrong magnetic order, or give one to a crystal that really has none."], "caution": "The crystal's structure or ground state is in some doubt; see the notes after the results.", "values": {"band_gap_eV": 1.95, "gap_type": "direct", "valence_top_at": "Γ", "conduction_bottom_at": "Γ", "least_direct_gap_eV": 1.95, "band_gap_with_spin_orbit_eV": 1.96, "sizes_of_the_largest_moments_within_atomic_spheres_μB": {"Mn": 4.24}}, "measured": ["Measured on Mn(SbO3)2 (P321): band gap 1.78 eV (nanostructure, photoacoustic spectroscopy).", "Measured: ordered moment 4.12 μB (for Mn, 6 K, neutron powder diffraction).", "Measured: ordered moment 4.6 μB (trigonal chiral P321, for Mn, 2.6 K, neutron powder diffraction)."], "structure": {"cell": {"a": 8.84, "c": 4.737}, "sites": [["Mn", "3e", 0.3681, 0, 0], ["Sb", "1a", 0, 0, 0], ["Sb", "2d", "1/3", "2/3", 0.4934], ["Sb", "3f", 0.6954, 0, 0.5], ["O", "6g", 0.104, 0.2128, 0.2366], ["O", "6g", 0.1174, 0.589, 0.2711], ["O", "6g", 0.2206, 0.7752, 0.7184]], "relaxed_in": "r²SCAN+U (U = 1.7 eV on Mn)", "starting_structure": "a measured one from the Crystallography Open Database"}, "ground_state": {"method": "r²SCAN+U", "program": "dft", "energy_above_hull_meV_per_atom": 0, "band_gap_eV": 1.07, "band_gap_with_spin_orbit_eV": 1.08, "magnetic_order": "ferrimagnetic", "kind_of_order_is_decided_in_this_method": false}, "notes_on_the_results": {"notes": ["Both edges belong to the majority spin.", "The gap with spin–orbit coupling is HSE06's, plus the 0.01 eV that the coupling adds to the gap in r²SCAN+U on this structure.", "The remaining notes are on the crystal's structure and ground state.", "The magnetic order is undecided, since the lowest states are too close to rank with confidence.", "The gap depends on the order: in r²SCAN+U and on the same k-points, another state, with opposed spins and no net moment, has a gap that is 0.20 eV wider."]}, "run_times": {"this_property": ["HSE06 single point with band energies (27 atoms, 36 k-points, bands at 4 k-points, spin-polarised): 2.5 min on 16 vCPUs (AMD EPYC)."]}}